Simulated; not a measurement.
{"formula": "K3Mg2H7", "space_group": "I4/mmm", "property": "Bader charges", "method": {"name": "r²SCAN, with Bader's analysis of the density", "program": "our DFT code", "known_error": "In our tests on over 100 crystals, our DFT code's and VASP's mean charges of an element differed by 0.01 e in the median, and by about 0.3 e at most, in perchlorates, where our DFT code's match a calculation with all the electrons."}, "notes": ["A Bader charge is not an oxidation state: in a salt it's usually smaller, and in an alloy it also counts how the atoms share the space.", "Our own script averages the atoms' charges, and gives any maximum of the density on a bond between two like atoms of a non-metal or metalloid to those atoms.", "The remaining notes are on the crystal's structure and ground state.", "The gap in r²SCAN is typically 20 to 30% too narrow, by our tests."], "structure": {"cell": {"a": 4.003, "c": 21.491}, "sites": [["K", "2a", 0, 0, 0], ["K", "4e", 0, 0, 0.1833], ["Mg", "4e", 0, 0, 0.4068], ["H", "2b", 0, 0, 0.5], ["H", "4e", 0, 0, 0.314], ["H", "8g", 0, 0.5, 0.0927]], "relaxed_in": "r²SCAN", "starting_structure": "a calculated one, made by putting other elements into a structure from the Materials Project or the Crystallography Open Database and relaxing it with the learned potential PET-OMat"}, "values": {"mean_charges_e": {"K": 0.78, "Mg": 1.65, "H": -0.81}, "mean_basin_volumes_Å3": {"K": 20.6, "Mg": 6.1, "H": 14.0}}, "ground_state": {"method": "r²SCAN", "program": "our DFT code", "energy_above_hull_meV_per_atom": 0, "magnetic_order": "none"}, "run_times": {"this_property": ["Our DFT code, r²SCAN single point with Bader charges (12 atoms, 243 k-points): 9 s on 4 vCPUs (Intel Xeon)."]}}